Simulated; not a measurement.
{"formula": "BaFe2F8", "space_group": "C2", "property": "magnetic ground state among collinear orders", "method": {"name": "r²SCAN+U (U = 2.5 eV on Fe)", "program": "dft", "known_error": "On oxides and halides with a U in our tests, it told rightly whether a magnet has a net moment or is an antiferromagnet in 158 of 184, missed measured ordered moments by 0.3 μB on average, and gave an order to 10 of 11 that really have none. Its competing phases and elements may have used one too. Put on one zero, their energies agreed within 0.13 meV per atom in nine of ten, but about one magnetic run in fifty ended in another state."}, "notes": ["The moments are spins alone, and a site's is that within a sphere whose radius is about 0.4 of its atom's shortest bond.", "A label such as F1 counts that element's sites, in the structure's order.", "In our tests on five chlorides and bromides, the gap in r²SCAN with a U was up to 1.5 eV too narrow. We have tested no fluoride, whose gap may be several eV too narrow."], "caution": "Some of these results are doubtful; see the notes after them.", "structure": {"cell": {"a": 13.879, "b": 4.686, "c": 4.757, "beta": 98.74}, "sites": [["Ba", "2a", 0, 0, 0], ["Fe", "4c", 0.1948, 0.6517, 0.7176], ["F", "4c", 0.0909, 0.4765, 0.8725], ["F", "4c", 0.099, 0.8903, 0.5159], ["F", "4c", 0.2017, 0.3788, 0.4191], ["F", "4c", 0.2039, 0.933, 0.0372]], "relaxed_in": "r²SCAN+U (U = 2.5 eV on Fe)", "starting_structure": "a guess, made by putting other elements into another crystal's structure, and relaxing or resizing it with learned potentials"}, "values": {"magnetic_order": "antiferromagnetic", "kind_of_order_is_decided_in_this_method": true, "net_moment_μB_per_formula_unit": 0.0, "site_moments_μB": {"Fe": [4.03, -4.03], "F1": [0.11, -0.11], "F2": [0.12, -0.12]}, "list_of_orders": [{"order": "the ground state's order (spins opposed in all of the Fe–Fe pairs at 3.62 Å, all at 3.72 Å and all at 5.47 Å)", "energy_meV_per_magnetic_atom": -60}, {"order": "spins opposed in all of the Fe–Fe pairs at 3.62 Å, all at 3.72 Å and none at 5.47 Å", "energy_meV_per_magnetic_atom": -59}, {"order": "spins opposed in all of the Fe–Fe pairs at 3.62 Å, none at 3.72 Å and none at 5.47 Å", "energy_meV_per_magnetic_atom": -34}, {"order": "spins opposed in all of the Fe–Fe pairs at 3.62 Å, none at 3.72 Å and all at 5.47 Å", "energy_meV_per_magnetic_atom": -34}, {"order": "parallel spins", "energy_meV_per_magnetic_atom": 0}]}, "ground_state": {"method": "r²SCAN+U", "program": "dft", "energy_above_hull_meV_per_atom": 4}, "notes_on_the_results": {"notes": ["By their coarse meshes of k-points, the list's energies can be several meV off.", "Spins are opposed in all of the Fe–Fe pairs at 3.62 Å and in all at 3.72 Å. The spins form alternating (001) layers, 2.0 to 2.7 Å apart.", "This is the lowest state found from ten collinear starts. The list's distances and energies, per Fe, are from rougher runs with fewer k-points, on the structure relaxed from parallel spins. With the two compared states relaxed and with the full k-points, this state lies 62 meV per Fe below parallel spins. The list leaves out further states, from −31 up."]}}